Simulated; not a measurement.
{"series": "water at one passivated site (at H120, a dangling bond on Si, backed by two Si and one O) in a stack of Al₂O₃ on Si(001), by the passivant", "what_changes": "the passivant", "about": "These values are gathered from the members' own records, and the series may have further members that aren't given here. A pair of members is compared in the methods that have both. The methods disagree on it if two put it in opposite orders, each by more than any stated margin, and it's otherwise too close to tell if one is within that margin. Signs are counted likewise. A percentage is null where the mean size is within the margin. Agreement between methods doesn't show that they're right.", "quantities": [{"quantity": "the barrier from the start, in eV", "methods_and_checks": [{"for": ["F"], "about": "Plane-wave PAW DFT, with waves that fade out about a cutoff of 510 eV and end at 561, the one k-point (¼, ¼, ¼) and 0.01 eV of Gaussian smearing. A learned potential proposed each route, and r²SCAN and HSE06 each relaxed its ends and its elastic band, unless a member's note says otherwise. The other hybrids are single points on HSE06's path, and the other functionals on r²SCAN's. Each member has its own lowest route, so the partner atoms can differ, as well as what the series changes. A route has a start and an end. Each is this route's own local minimum, with the reactants or the products side by side, and their lowest form can lie well under it. A site alone was relaxed once from the clean stack's structure, with no search for lower forms. Against 10 measured activation energies of H₂'s reaction with dangling bonds and of the H's loss, with zero-point terms, HSE06 was 0.35 eV off on average (16% of their size). That missed our marks, but beat predicting no change between like cases. The others' mean misses were: HISS 0.36 eV (17%), r²SCAN 0.39 eV (18%). At the Si and Ge of a channel, its barriers counted from H₂ in the gas were on average 0.33 eV too low (21%), and its energies to free an H atom 0.48 eV too high (18%). Some of the measured barriers count from H₂ dissolved in the oxide, which could move that first error by 0.1 eV (6%) either way. Those are all in Si, SiGe, SiC or SiO₂, and no other material's, passivant's or step's energy was checked. On Al₂O₃ on Si(001): The disorder of so small a cell leaves a built-in field of about 0.7 V/nm in the film, in HSE06, which shifts its levels with depth."}, {"for": ["H"], "about": "Plane-wave PAW DFT, with waves that fade out about a cutoff of 510 eV and end at 561, the one k-point (¼, ¼, ¼) and 0.01 eV of Gaussian smearing. A learned potential proposed each route, and r²SCAN and HSE06 each relaxed its ends and its elastic band, unless a member's note says otherwise. The other hybrids are single points on HSE06's path, and the other functionals on r²SCAN's. Each member has its own lowest route, so the partner atoms can differ, as well as what the series changes. A route has a start and an end. Each is this route's own local minimum, with the reactants or the products side by side, and their lowest form can lie well under it. Against 10 measured activation energies of H₂'s reaction with dangling bonds and of the H's loss, with zero-point terms, HSE06 was 0.35 eV off on average (16% of their size). That missed our marks, but beat predicting no change between like cases. The others' mean misses were: HISS 0.36 eV (17%), r²SCAN 0.39 eV (18%). At the Si and Ge of a channel, its barriers counted from H₂ in the gas were on average 0.33 eV too low (21%), and its energies to free an H atom 0.48 eV too high (18%). Some of the measured barriers count from H₂ dissolved in the oxide, which could move that first error by 0.1 eV (6%) either way. Those are all in Si, SiGe, SiC or SiO₂, and no other material's, passivant's or step's energy was checked. On Al₂O₃ on Si(001): The disorder of so small a cell leaves a built-in field of about 0.7 V/nm in the film, in HSE06, which shifts its levels with depth."}], "members": [{"member": "F", "note": "In HSE06 and r²SCAN the program warned that an end may lie above its minimum, which would make the barrier from it too low. In HSE06 the path dips at least 0.15 eV under its end on that side of the top, so the barrier from that dip is higher. In r²SCAN the path dips at least 0.12 eV under its end on that side of the top, so the barrier from that dip is higher. The two paths differ in whether O227–Al253 changes, so some of the functionals' spread may come from that.", "HSE06": 1.97, "HISS": 2.06, "r²SCAN": 1.96, "r²SCAN+rVV10": 1.94, "RPBE": 1.83}, {"member": "H", "note": "The two paths differ in whether Al151–O203 changes, so some of the functionals' spread may come from that.", "HSE06": 1.46, "HISS": 1.57, "r²SCAN": 1.33, "r²SCAN+rVV10": 1.32, "RPBE": 1.16}], "agreement": {"margin": 0.05, "all methods": {"on_each_member's_sign": {"agree": 2, "disagree": 0}, "on_each_pair's_order": {"agree": 1, "disagree": 0}}, "HISS against HSE06": {"on_each_member's_sign": {"agree": 2, "disagree": 0}, "on_each_pair's_order": {"agree": 1, "disagree": 0}, "mean_difference": 0.1, "mean_absolute_difference_as_percent_of_the_mean_size": 5.8, "mean_absolute_difference_in_changes_between_members_as_percent_of_their_mean_size": 3.9}, "r²SCAN against HSE06": {"on_each_member's_sign": {"agree": 2, "disagree": 0}, "on_each_pair's_order": {"agree": 1, "disagree": 0}, "mean_difference": -0.07, "mean_absolute_difference_as_percent_of_the_mean_size": 4.1, "mean_absolute_difference_in_changes_between_members_as_percent_of_their_mean_size": 23.5}, "r²SCAN+rVV10 against HSE06": {"on_each_member's_sign": {"agree": 2, "disagree": 0}, "on_each_pair's_order": {"agree": 1, "disagree": 0}, "mean_difference": -0.085, "mean_absolute_difference_as_percent_of_the_mean_size": 5.0, "mean_absolute_difference_in_changes_between_members_as_percent_of_their_mean_size": 21.6}, "RPBE against HSE06": {"on_each_member's_sign": {"agree": 2, "disagree": 0}, "on_each_pair's_order": {"agree": 1, "disagree": 0}, "mean_difference": -0.22, "mean_absolute_difference_as_percent_of_the_mean_size": 12.8, "mean_absolute_difference_in_changes_between_members_as_percent_of_their_mean_size": 31.4}}}, {"quantity": "the reverse barrier, in eV", "methods_and_checks": [{"for": ["F"], "about": "Plane-wave PAW DFT, with waves that fade out about a cutoff of 510 eV and end at 561, the one k-point (¼, ¼, ¼) and 0.01 eV of Gaussian smearing. A learned potential proposed each route, and r²SCAN and HSE06 each relaxed its ends and its elastic band, unless a member's note says otherwise. The other hybrids are single points on HSE06's path, and the other functionals on r²SCAN's. Each member has its own lowest route, so the partner atoms can differ, as well as what the series changes. A route has a start and an end. Each is this route's own local minimum, with the reactants or the products side by side, and their lowest form can lie well under it. A site alone was relaxed once from the clean stack's structure, with no search for lower forms. Against 10 measured activation energies of H₂'s reaction with dangling bonds and of the H's loss, with zero-point terms, HSE06 was 0.35 eV off on average (16% of their size). That missed our marks, but beat predicting no change between like cases. The others' mean misses were: HISS 0.36 eV (17%), r²SCAN 0.39 eV (18%). At the Si and Ge of a channel, its barriers counted from H₂ in the gas were on average 0.33 eV too low (21%), and its energies to free an H atom 0.48 eV too high (18%). Some of the measured barriers count from H₂ dissolved in the oxide, which could move that first error by 0.1 eV (6%) either way. Those are all in Si, SiGe, SiC or SiO₂, and no other material's, passivant's or step's energy was checked. On Al₂O₃ on Si(001): The disorder of so small a cell leaves a built-in field of about 0.7 V/nm in the film, in HSE06, which shifts its levels with depth."}, {"for": ["H"], "about": "Plane-wave PAW DFT, with waves that fade out about a cutoff of 510 eV and end at 561, the one k-point (¼, ¼, ¼) and 0.01 eV of Gaussian smearing. A learned potential proposed each route, and r²SCAN and HSE06 each relaxed its ends and its elastic band, unless a member's note says otherwise. The other hybrids are single points on HSE06's path, and the other functionals on r²SCAN's. Each member has its own lowest route, so the partner atoms can differ, as well as what the series changes. A route has a start and an end. Each is this route's own local minimum, with the reactants or the products side by side, and their lowest form can lie well under it. Against 10 measured activation energies of H₂'s reaction with dangling bonds and of the H's loss, with zero-point terms, HSE06 was 0.35 eV off on average (16% of their size). That missed our marks, but beat predicting no change between like cases. The others' mean misses were: HISS 0.36 eV (17%), r²SCAN 0.39 eV (18%). At the Si and Ge of a channel, its barriers counted from H₂ in the gas were on average 0.33 eV too low (21%), and its energies to free an H atom 0.48 eV too high (18%). Some of the measured barriers count from H₂ dissolved in the oxide, which could move that first error by 0.1 eV (6%) either way. Those are all in Si, SiGe, SiC or SiO₂, and no other material's, passivant's or step's energy was checked. On Al₂O₃ on Si(001): The disorder of so small a cell leaves a built-in field of about 0.7 V/nm in the film, in HSE06, which shifts its levels with depth."}], "members": [{"member": "F", "note": "In HSE06 and r²SCAN the program warned that an end may lie above its minimum, which would make the barrier from it too low. In HSE06 the path dips at least 0.15 eV under its end on that side of the top, so the barrier from that dip is higher. In r²SCAN the path dips at least 0.12 eV under its end on that side of the top, so the barrier from that dip is higher. The two paths differ in whether O227–Al253 changes, so some of the functionals' spread may come from that.", "HSE06": 0.6, "HISS": 0.65, "r²SCAN": 0.55, "r²SCAN+rVV10": 0.54, "RPBE": 0.47}, {"member": "H", "note": "The two paths differ in whether Al151–O203 changes, so some of the functionals' spread may come from that.", "HSE06": 1.69, "HISS": 1.81, "r²SCAN": 1.45, "r²SCAN+rVV10": 1.46, "RPBE": 1.38}], "agreement": {"margin": 0.05, "all methods": {"on_each_member's_sign": {"agree": 2, "disagree": 0}, "on_each_pair's_order": {"agree": 1, "disagree": 0}}, "HISS against HSE06": {"on_each_member's_sign": {"agree": 2, "disagree": 0}, "on_each_pair's_order": {"agree": 1, "disagree": 0}, "mean_difference": 0.085, "mean_absolute_difference_as_percent_of_the_mean_size": 7.4, "mean_absolute_difference_in_changes_between_members_as_percent_of_their_mean_size": 6.4}, "r²SCAN against HSE06": {"on_each_member's_sign": {"agree": 2, "disagree": 0}, "on_each_pair's_order": {"agree": 1, "disagree": 0}, "mean_difference": -0.145, "mean_absolute_difference_as_percent_of_the_mean_size": 12.7, "mean_absolute_difference_in_changes_between_members_as_percent_of_their_mean_size": 17.4}, "r²SCAN+rVV10 against HSE06": {"on_each_member's_sign": {"agree": 2, "disagree": 0}, "on_each_pair's_order": {"agree": 1, "disagree": 0}, "mean_difference": -0.145, "mean_absolute_difference_as_percent_of_the_mean_size": 12.7, "mean_absolute_difference_in_changes_between_members_as_percent_of_their_mean_size": 15.6}, "RPBE against HSE06": {"on_each_member's_sign": {"agree": 2, "disagree": 0}, "on_each_pair's_order": {"agree": 1, "disagree": 0}, "mean_difference": -0.22, "mean_absolute_difference_as_percent_of_the_mean_size": 19.2, "mean_absolute_difference_in_changes_between_members_as_percent_of_their_mean_size": 16.5}}}, {"quantity": "the reaction energy, in eV", "methods_and_checks": [{"for": ["F"], "about": "Plane-wave PAW DFT, with waves that fade out about a cutoff of 510 eV and end at 561, the one k-point (¼, ¼, ¼) and 0.01 eV of Gaussian smearing. A learned potential proposed each route, and r²SCAN and HSE06 each relaxed its ends and its elastic band, unless a member's note says otherwise. The other hybrids are single points on HSE06's path, and the other functionals on r²SCAN's. Each member has its own lowest route, so the partner atoms can differ, as well as what the series changes. A route has a start and an end. Each is this route's own local minimum, with the reactants or the products side by side, and their lowest form can lie well under it. A site alone was relaxed once from the clean stack's structure, with no search for lower forms. Against 10 measured activation energies of H₂'s reaction with dangling bonds and of the H's loss, with zero-point terms, HSE06 was 0.35 eV off on average (16% of their size). That missed our marks, but beat predicting no change between like cases. The others' mean misses were: HISS 0.36 eV (17%), r²SCAN 0.39 eV (18%). At the Si and Ge of a channel, its barriers counted from H₂ in the gas were on average 0.33 eV too low (21%), and its energies to free an H atom 0.48 eV too high (18%). Some of the measured barriers count from H₂ dissolved in the oxide, which could move that first error by 0.1 eV (6%) either way. Those are all in Si, SiGe, SiC or SiO₂, and no other material's, passivant's or step's energy was checked. On Al₂O₃ on Si(001): The disorder of so small a cell leaves a built-in field of about 0.7 V/nm in the film, in HSE06, which shifts its levels with depth."}, {"for": ["H"], "about": "Plane-wave PAW DFT, with waves that fade out about a cutoff of 510 eV and end at 561, the one k-point (¼, ¼, ¼) and 0.01 eV of Gaussian smearing. A learned potential proposed each route, and r²SCAN and HSE06 each relaxed its ends and its elastic band, unless a member's note says otherwise. The other hybrids are single points on HSE06's path, and the other functionals on r²SCAN's. Each member has its own lowest route, so the partner atoms can differ, as well as what the series changes. A route has a start and an end. Each is this route's own local minimum, with the reactants or the products side by side, and their lowest form can lie well under it. Against 10 measured activation energies of H₂'s reaction with dangling bonds and of the H's loss, with zero-point terms, HSE06 was 0.35 eV off on average (16% of their size). That missed our marks, but beat predicting no change between like cases. The others' mean misses were: HISS 0.36 eV (17%), r²SCAN 0.39 eV (18%). At the Si and Ge of a channel, its barriers counted from H₂ in the gas were on average 0.33 eV too low (21%), and its energies to free an H atom 0.48 eV too high (18%). Some of the measured barriers count from H₂ dissolved in the oxide, which could move that first error by 0.1 eV (6%) either way. Those are all in Si, SiGe, SiC or SiO₂, and no other material's, passivant's or step's energy was checked. On Al₂O₃ on Si(001): The disorder of so small a cell leaves a built-in field of about 0.7 V/nm in the film, in HSE06, which shifts its levels with depth."}], "members": [{"member": "F", "note": "In HSE06 and r²SCAN the program warned that an end may lie above its minimum, which would make the barrier from it too low. In HSE06 the path dips at least 0.15 eV under its end on that side of the top, so the barrier from that dip is higher. In r²SCAN the path dips at least 0.12 eV under its end on that side of the top, so the barrier from that dip is higher. The two paths differ in whether O227–Al253 changes, so some of the functionals' spread may come from that.", "HSE06": 1.37, "HISS": 1.41, "r²SCAN": 1.41, "r²SCAN+rVV10": 1.4, "RPBE": 1.36}, {"member": "H", "note": "The two paths differ in whether Al151–O203 changes, so some of the functionals' spread may come from that.", "HSE06": -0.23, "HISS": -0.24, "r²SCAN": -0.11, "r²SCAN+rVV10": -0.14, "RPBE": -0.22}], "agreement": {"margin": 0.05, "all methods": {"on_each_member's_sign": {"agree": 2, "disagree": 0}, "on_each_pair's_order": {"agree": 1, "disagree": 0}}, "HISS against HSE06": {"on_each_member's_sign": {"agree": 2, "disagree": 0}, "on_each_pair's_order": {"agree": 1, "disagree": 0}, "mean_difference": 0.015, "mean_absolute_difference_as_percent_of_the_mean_size": 3.1, "mean_absolute_difference_in_changes_between_members_as_percent_of_their_mean_size": 3.1}, "r²SCAN against HSE06": {"on_each_member's_sign": {"agree": 2, "disagree": 0}, "on_each_pair's_order": {"agree": 1, "disagree": 0}, "mean_difference": 0.08, "mean_absolute_difference_as_percent_of_the_mean_size": 10.0, "mean_absolute_difference_in_changes_between_members_as_percent_of_their_mean_size": 5.0}, "r²SCAN+rVV10 against HSE06": {"on_each_member's_sign": {"agree": 2, "disagree": 0}, "on_each_pair's_order": {"agree": 1, "disagree": 0}, "mean_difference": 0.06, "mean_absolute_difference_as_percent_of_the_mean_size": 7.5, "mean_absolute_difference_in_changes_between_members_as_percent_of_their_mean_size": 3.8}, "RPBE against HSE06": {"on_each_member's_sign": {"agree": 2, "disagree": 0}, "on_each_pair's_order": {"agree": 1, "disagree": 0}, "mean_difference": 0.0, "mean_absolute_difference_as_percent_of_the_mean_size": 1.3, "mean_absolute_difference_in_changes_between_members_as_percent_of_their_mean_size": 1.3}}}, {"quantity": "the top's height over the separated reactants, with the site neutral, any molecule in the gas and any carrier at the band edge of Si, in eV", "methods_and_checks": [{"for": ["F"], "about": "Plane-wave PAW DFT, with waves that fade out about a cutoff of 510 eV and end at 561, the one k-point (¼, ¼, ¼) and 0.01 eV of Gaussian smearing. A learned potential proposed each route, and r²SCAN and HSE06 each relaxed its ends and its elastic band, unless a member's note says otherwise. The other hybrids are single points on HSE06's path, and the other functionals on r²SCAN's. Each member has its own lowest route, so the partner atoms can differ, as well as what the series changes. A route has a start and an end. Each is this route's own local minimum, with the reactants or the products side by side, and their lowest form can lie well under it. A site alone was relaxed once from the clean stack's structure, with no search for lower forms. Against 10 measured activation energies of H₂'s reaction with dangling bonds and of the H's loss, with zero-point terms, HSE06 was 0.35 eV off on average (16% of their size). That missed our marks, but beat predicting no change between like cases. The others' mean misses were: HISS 0.36 eV (17%), r²SCAN 0.39 eV (18%). At the Si and Ge of a channel, its barriers counted from H₂ in the gas were on average 0.33 eV too low (21%), and its energies to free an H atom 0.48 eV too high (18%). Some of the measured barriers count from H₂ dissolved in the oxide, which could move that first error by 0.1 eV (6%) either way. Those are all in Si, SiGe, SiC or SiO₂, and no other material's, passivant's or step's energy was checked. On Al₂O₃ on Si(001): The disorder of so small a cell leaves a built-in field of about 0.7 V/nm in the film, in HSE06, which shifts its levels with depth."}, {"for": ["H"], "about": "Plane-wave PAW DFT, with waves that fade out about a cutoff of 510 eV and end at 561, the one k-point (¼, ¼, ¼) and 0.01 eV of Gaussian smearing. A learned potential proposed each route, and r²SCAN and HSE06 each relaxed its ends and its elastic band, unless a member's note says otherwise. The other hybrids are single points on HSE06's path, and the other functionals on r²SCAN's. Each member has its own lowest route, so the partner atoms can differ, as well as what the series changes. A route has a start and an end. Each is this route's own local minimum, with the reactants or the products side by side, and their lowest form can lie well under it. Against 10 measured activation energies of H₂'s reaction with dangling bonds and of the H's loss, with zero-point terms, HSE06 was 0.35 eV off on average (16% of their size). That missed our marks, but beat predicting no change between like cases. The others' mean misses were: HISS 0.36 eV (17%), r²SCAN 0.39 eV (18%). At the Si and Ge of a channel, its barriers counted from H₂ in the gas were on average 0.33 eV too low (21%), and its energies to free an H atom 0.48 eV too high (18%). Some of the measured barriers count from H₂ dissolved in the oxide, which could move that first error by 0.1 eV (6%) either way. Those are all in Si, SiGe, SiC or SiO₂, and no other material's, passivant's or step's energy was checked. On Al₂O₃ on Si(001): The disorder of so small a cell leaves a built-in field of about 0.7 V/nm in the film, in HSE06, which shifts its levels with depth."}], "members": [{"member": "F", "note": "In HSE06 and r²SCAN the program warned that an end may lie above its minimum, which would make the barrier from it too low. In HSE06 the path dips at least 0.15 eV under its end on that side of the top, so the barrier from that dip is higher. In r²SCAN the path dips at least 0.12 eV under its end on that side of the top, so the barrier from that dip is higher. The two paths differ in whether O227–Al253 changes, so some of the functionals' spread may come from that.", "HSE06": 1.24, "HISS": 1.26, "r²SCAN": 0.96, "r²SCAN+rVV10": 0.71, "RPBE": 1.72}, {"member": "H", "note": "The two paths differ in whether Al151–O203 changes, so some of the functionals' spread may come from that.", "HSE06": 0.82, "HISS": 0.84, "r²SCAN": 0.5, "r²SCAN+rVV10": 0.28, "RPBE": 1.2}], "agreement": {"margin": 0.05, "all methods": {"on_each_member's_sign": {"agree": 2, "disagree": 0}, "on_each_pair's_order": {"agree": 1, "disagree": 0}}, "HISS against HSE06": {"on_each_member's_sign": {"agree": 2, "disagree": 0}, "on_each_pair's_order": {"agree": 1, "disagree": 0}, "mean_difference": 0.02, "mean_absolute_difference_as_percent_of_the_mean_size": 1.9, "mean_absolute_difference_in_changes_between_members_as_percent_of_their_mean_size": 0.0}, "r²SCAN against HSE06": {"on_each_member's_sign": {"agree": 2, "disagree": 0}, "on_each_pair's_order": {"agree": 1, "disagree": 0}, "mean_difference": -0.3, "mean_absolute_difference_as_percent_of_the_mean_size": 29.1, "mean_absolute_difference_in_changes_between_members_as_percent_of_their_mean_size": 9.5}, "r²SCAN+rVV10 against HSE06": {"on_each_member's_sign": {"agree": 2, "disagree": 0}, "on_each_pair's_order": {"agree": 1, "disagree": 0}, "mean_difference": -0.535, "mean_absolute_difference_as_percent_of_the_mean_size": 51.9, "mean_absolute_difference_in_changes_between_members_as_percent_of_their_mean_size": 2.4}, "RPBE against HSE06": {"on_each_member's_sign": {"agree": 2, "disagree": 0}, "on_each_pair's_order": {"agree": 1, "disagree": 0}, "mean_difference": 0.43, "mean_absolute_difference_as_percent_of_the_mean_size": 41.7, "mean_absolute_difference_in_changes_between_members_as_percent_of_their_mean_size": 23.8}}}]}